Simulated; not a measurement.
{"formula": "TaFeRhGa", "space_group": "F-43m", "property": "optical response and colour of a metal", "method": {"name": "r²SCAN", "program": "dft", "known_error": "In our tests on 21 metals, its reflectance near 633 nm missed the measured one by 4 percentage points in the median, but by 19 to 28 in copper, TiN and AuAl₂, and in an earlier test by 38 in VN."}, "notes": ["The spectrum is that of independent particles, without local fields or spin–orbit coupling. The free electrons' damping isn't calculated, but taken as 0.1 eV. The transitions between bands are smeared by 0.1 eV, and their lifetimes, which would smooth peaks and dips, are left out.", "A reflectance is a flat surface's at normal incidence, and the colour is that of its mirror reflection in daylight. They and ε are means over polarisations. The film is free-standing and has that mean ε, and the sunlight is AM1.5G. The sphere is far smaller than the wavelength, and a value for a range is a mean over photon energy.", "These are the figures of the magnetic order that is given, and can change much with that order. The plasma energy and colour can be far off if the moments are false. Its magnetic order, with its orbitals, has less symmetry than the structure, and so adds to any difference between polarisations. Domains, or warmth, would average that part out.", "The lowest plasmon is taken as the first energy at which ε₁ rises through zero with an ε₂ under 2, or under 5 if that zero is sharp. The strongest peak of energy loss can lie far higher. Over 8 eV ε₁ often grazes zero, so the plasmon can be many eV wide, and another zero could have counted. Its energy hasn't been tested against measurement.", "The remaining notes are on the crystal's structure and ground state.", "r²SCAN puts the magnetic metals Cr, Fe and Co too low in energy beside many of their compounds, so one that has been made can seem unstable, most of all where that element is among its competing phases.", "r²SCAN can give a metal moments that are too large, or that the real one lacks, and can choose the wrong order."], "caution": "The crystal's structure or ground state is in some doubt; see the notes after the results.", "structure": {"cell": {"a": 6.087}, "sites": [["Ta", "4a", 0, 0, 0], ["Fe", "4c", 0.25, 0.25, 0.25], ["Rh", "4d", 0.75, 0.75, 0.75], ["Ga", "4b", 0.5, 0.5, 0.5]], "relaxed_in": "r²SCAN", "starting_structure": "a calculated one from the Open Quantum Materials Database"}, "values": {"unscreened_plasma_energy_of_free_electrons_eV": 2.78, "polarisation_of_plasmon_and_onset": "in the direction in which the crystal conducts best", "lowest_plasmon_eV": 16.67, "interband_onset_eV": null, "reflectance_percent": {"450 nm": 49, "550 nm": 48, "633 nm": 48, "650 nm": 48}, "permittivity_at_633_nm": {"ε1": 12, "ε2": 19}, "interband_ε2": {"0.5 eV": 47, "0.75 eV": 33, "1 eV": 27, "1.25 eV": 20, "1.5 eV": 18, "2 eV": 19, "3 eV": 23, "5 eV": 13}, "colour_CIELAB": {"L*": 75, "a*": 1, "b*": -1, "C*": 2}, "sunlight_absorbed_by_an_opaque_piece_percent": 49, "daylight_through_a_10_nm_film_percent": 22, "width_of_hyperbolic_range_eV": null, "absorption_of_a_small_sphere_in_water_um2_per_um3": {"400 to 700 nm": 8.4, "700 to 1350 nm": 4.4}, "mean_interband_ε2_from_800_to_2500_nm": 28}, "ground_state": {"method": "r²SCAN", "program": "dft", "energy_above_hull_meV_per_atom": 37, "magnetic_order": "antiferromagnetic"}, "notes_on_the_results": {"notes": ["The free electrons' plasma energy is 2.78 eV (2.9 along a, 2.9 along b and 2.6 along c). The plasmon is given for light polarised in the direction in which the crystal conducts best. That polarisation's ε₁ first rises through zero at 0.42 eV, but with an ε₂ of 45 that is too damped to count as a plasmon. The lowest zero that is sharp, or has little loss, is the plasmon at 16.67 eV.", "Up to 8 eV, the mean ε₂ of the transitions between bands has local peaks of 49 at 0.6 eV and 23 at 3.1 eV. For light polarised in the direction in which the crystal conducts best, the ε₂ of the transitions between bands is already over 1 at 0.3 eV, the lowest energy that is looked at, so no onset is given. A clear window, in which it stays under 1 just above the plasmon, is looked for only where the plasmon lies under 5 eV.", "At 633 nm, depending on the polarisation, the reflectance runs from 46 to 49%, a contrast of 3 points.", "The absorption of a small sphere of it in water has no strong, clear peak between 0.5 and 5 eV, but rises to 41 μm² per μm³ by 5 eV. The sphere's plasmon needs ε₁ near −3.5 and a small ε₂.", "From 3.70 eV to 3.97 eV, ε₁ is negative for one polarisation and positive for another, and that is the widest of several such stretches. But to count as hyperbolic it has to be larger in size than ε₂ in both, and no such range is 0.05 eV wide. Within that stretch it comes nearest at 3.80 eV, where ε is −1.9 + 20i along c and 1.8 + 19i along b.", "The order of its spins splits polarisations that the structure makes alike, so its contrast between polarisations and any hyperbolic range may owe something to that order, and aren't given as values.", "The remaining notes are on the crystal's structure and ground state.", "In its magnetic order, a distortion strains the crystal by up to 0.4%, which is averaged out in the structure that is given."]}, "run_times": {"this_property": ["r²SCAN single point with independent-particle optics (8 atoms, 768 k-points, 384-point k-mesh for the optics, 126 bands, k·p interpolation between the k-points, spin-polarised): 2.8 min on 4 vCPUs (AMD EPYC)."]}}